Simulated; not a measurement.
{"formula": "BaCaMgSe3", "space_group": "Cmcm", "property": "spin–orbit splittings at the band edges", "method": {"name": "r²SCAN with spin–orbit coupling", "program": "dft", "known_error": "In our tests on 11 semiconductors with no atom heavier than tellurium, r²SCAN's split-off energies were typically 5% under the measured ones (in Carrier and Wei, arXiv:cond-mat/0403409), while its gaps are usually too narrow, and its spin splittings have had only one test against measurement (Sakano et al., arXiv:1205.3005)."}, "notes": ["The bands, and so the gap, were made self-consistent with spin–orbit coupling, with no atom moved.", "The crystal has an inversion, which with time reversal keeps every level twofold, so no band's spins are split.", "Coordinates of k are in the reciprocal axes of the conventional cell.", "The remaining notes are on the crystal's structure and ground state.", "The gap in r²SCAN+rVV10 is typically 20 to 30% too narrow, by our tests."], "caution": "Some of these results are doubtful; see the notes after them.", "structure": {"cell": {"a": 4.317, "b": 14.26, "c": 10.95}, "sites": [["Ba", "4c", 0, 0.2504, 0.25], ["Ca", "4a", 0, 0, 0], ["Mg", "4c", 0, 0.5292, 0.25], ["Se", "4c", 0, 0.927, 0.25], ["Se", "8f", 0, 0.3648, 0.5659]], "relaxed_in": "r²SCAN+rVV10", "starting_structure": "a calculated one from the Open Quantum Materials Database"}, "values": {"r²SCAN_gap_without_the_coupling_eV": 2.41, "r²SCAN_gap_with_the_coupling_eV": 2.31, "valence_top_at": "Γ", "conduction_bottom_at": "zone-boundary point k = (0, 1, 0)", "valence_spin_splitting_meV": 0, "valence_spin_splitting_coefficient_α_eV_Å": 0, "conduction_spin_splitting_meV": 0, "conduction_spin_splitting_coefficient_α_eV_Å": 0}, "ground_state": {"method": "r²SCAN+rVV10", "program": "dft", "energy_above_hull_meV_per_atom": 49, "magnetic_order": "none"}, "notes_on_the_results": {"notes": ["Without the coupling, the valence edge at Γ has three levels within 155 meV. With it, the second pair of levels there lies 99 meV lower than the first, and the third 233 meV lower. The closest fit to one threefold level has a split-off energy of 150 meV. That doesn't count as a value, since without the coupling another level lies only 74 meV beyond them, and may be among those pairs.", "Without the coupling, the conduction edge isn't a threefold level that lies clear of the other bands, so it gets no split-off energy."]}, "run_times": {"this_property": ["r²SCAN single point, 2 runs (12 atoms): 9 s (48 k-points) and 24 s (108 k-points) on 4 vCPUs (AMD EPYC).", "r²SCAN single point with band energies (12 atoms, 48 k-points, bands at 53 k-points): 9 s on 16 vCPUs (AMD EPYC).", "r²SCAN single point with band energies (12 atoms, 48 k-points, bands at 8 k-points): 11 s on 4 vCPUs (AMD EPYC).", "r²SCAN+SOC single point with band energies (12 atoms, 48 k-points, with a search for the band edges over many further k-points): 22 s on 16 vCPUs (AMD EPYC).", "Together these used 11 vCPU-minutes."]}}